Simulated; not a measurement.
{"formula": "BaSI", "space_group": "C2/m", "property": "band gap", "method": {"name": "HSE06, without phonons or spin–orbit coupling, but for the values that name the coupling", "program": "dft", "known_error": "In our tests on 150 semiconductors to which it gave 1 to 4 eV, HSE06 missed the measured gap by 0.3 eV on average, and was up to about 1 eV too narrow in ionic ones."}, "notes": ["HSE06's band edges were sought on its k-mesh, at points where the ground state's bands lie at or near their edges, and where its own levels pointed to a narrower gap. So a place that symmetry doesn't fix is usually taken from those bands, and is only rough.", "The change that spin–orbit coupling makes to the gap is from HSE06 made self-consistent with it.", "Coordinates of k are in the reciprocal axes of the conventional cell."], "caution": "The crystal's structure or ground state is in some doubt; see the notes after the results.", "values": {"band_gap_eV": 2.26, "gap_type": "indirect", "valence_top_at": "zone-boundary point k = (1, 0, −0.5)", "conduction_bottom_at": "near k = (0, 0.5, 0)", "least_direct_gap_eV": 2.66, "least_direct_gap_at": "near k = (0, 0.57, 0)", "band_gap_with_spin_orbit_eV": 2.26, "least_direct_gap_with_spin_orbit_eV": 2.66}, "structure": {"cell": {"a": 7.67, "b": 6.333, "c": 8.838, "beta": 92.47}, "sites": [["Ba", "4i", 0.2032, 0, 0.7785], ["S", "4g", 0, 0.3338, 0], ["I", "4i", 0.2392, 0, 0.3674]], "relaxed_in": "r²SCAN+rVV10", "starting_structure": "a calculated one from the Alexandria database"}, "ground_state": {"method": "r²SCAN+rVV10", "program": "dft", "energy_above_hull_meV_per_atom": 47, "band_gap_eV": 1.46, "band_gap_with_spin_orbit_eV": 1.46, "magnetic_order": "none"}, "notes_on_the_results": {"notes": ["The remaining notes are on the crystal's structure and ground state.", "The crystal's relaxation moved far from the starting structure.", "The crystal's strongest bonds, judged by their lengths, formed layers before its relaxation, and now form a three-dimensional network."]}, "run_times": {"this_property": ["HSE06 single point with band energies, 2 runs (6 atoms): 6 s (18 k-points, bands at 3 k-points) and 10 s (75 k-points, bands at 6 k-points) on 16 vCPUs (AMD EPYC).", "HSE06+SOC single point with band energies (6 atoms, 18 k-points, bands at 3 k-points): 30 s on 16 vCPUs (AMD EPYC).", "Together these used 12 vCPU-minutes."]}}